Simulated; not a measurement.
{"formula": "Na2MnP5O15", "space_group": "P2_1/m", "property": "dielectric response", "method": {"name": "r²SCAN+U (U = 1.7 eV on Mn) finite displacements for the vibrations and the Born charges, by forces and Berry phases, and HSE06 perturbation theory for the electronic permittivity, at 0 K, in its magnetic order", "program": "dft", "known_error": "In our tests of this method on magnetic insulators in which HSE06 gave a value, most of them with a U, the electronic permittivity was typically 5% from the measured one (12 crystals, whose mean errors reached 10%), and the static one typically 7% (15, many measured at room temperature, whose mean errors reached 21%)."}, "notes": ["Perturbation theory here doesn't take r²SCAN with spin, so the electronic permittivity is HSE06's, on the same structure.", "The indices and the reflectance, at normal incidence, hold well below the gap and above the vibrations, and the polarisability is by Clausius and Mossotti's relation. A single permittivity is a mean over directions, and the single index and the reflectance follow from the mean electronic permittivity. The principal indices are listed lowest first, and the birefringence is their spread.", "Tensors have x along a and y in the plane of a and b, and a Born tensor is that of the atom at its site's listed position, with a row for each direction of the field. An element's sites are numbered in the structure's order.", "The listed frequencies are harmonic, at Γ and transverse, with each degenerate set given once. Stability away from Γ wasn't calculated.", "The remaining notes are on the crystal's structure and ground state.", "In our tests on oxides, the gap in r²SCAN with a U missed measured ones by 0.5 eV on average, and was about as often too wide as too narrow.", "r²SCAN+U can choose the wrong magnetic order, or give one to a crystal that really has none."], "structure": {"cell": {"a": 5.205, "b": 13.519, "c": 8.769, "beta": 103.49}, "sites": [["Na", "4f", 0.4241, 0.1097, 0.3713], ["Mn", "2a", 0, 0, 0], ["P", "2e", 0.9553, 0.25, 0.4937], ["P", "4f", 0.1504, 0.0777, 0.6895], ["P", "4f", 0.4809, 0.6401, 0.0129], ["O", "2e", 0.215, 0.25, 0.4523], ["O", "2e", 0.4925, 0.25, 0.0418], ["O", "2e", 0.7039, 0.25, 0.3737], ["O", "4f", 0.0101, 0.0112, 0.7832], ["O", "4f", 0.0604, 0.6582, 0.388], ["O", "4f", 0.1936, 0.6225, 0.0087], ["O", "4f", 0.2843, 0.0296, 0.5787], ["O", "4f", 0.3604, 0.1442, 0.8103], ["O", "4f", 0.3844, 0.0762, 0.0834]], "relaxed_in": "r²SCAN+U (U = 1.7 eV on Mn)", "starting_structure": "a measured one from the Crystallography Open Database"}, "values": {"static_permittivity": 5.67, "electronic_permittivity": 2.47, "ionic_permittivity": 3.2, "refractive_index": 1.57, "principal_refractive_indices": [1.553, 1.574, 1.585], "birefringence": 0.032, "reflectance_below_the_gap": 0.049, "electronic_polarisability_Å3_per_formula_unit": 23.5, "static_permittivity_tensor": [[5.68, 0, 0.85], [0, 5.55, 0], [0.85, 0, 5.77]], "electronic_permittivity_tensor": [[2.46, 0, -0.05], [0, 2.48, 0], [-0.05, 0, 2.46]], "born_charges_e": [{"site": "Na", "mean": 1.17, "tensor": [[1.2, 0.01, -0.09], [-0.01, 1.1, 0.05], [-0.08, 0.24, 1.23]]}, {"site": "Mn", "mean": 3.25, "tensor": [[3.79, -0.58, -0.49], [-0.09, 2.91, -0.55], [-0.38, -0.41, 3.03]]}, {"site": "P1", "mean": 3.33, "tensor": [[2.74, 0, 0.41], [0, 3.81, 0], [0.08, 0, 3.44]]}, {"site": "P2", "mean": 3.64, "tensor": [[3.18, 0.68, 0.03], [-0.22, 3.62, -0.36], [-0.01, -0.5, 4.1]]}, {"site": "P3", "mean": 3.84, "tensor": [[4.06, -0.37, 0.43], [0.87, 4.4, -0.32], [0.26, 0.12, 3.06]]}, {"site": "O1", "mean": -1.3, "tensor": [[-1.57, 0, 0.14], [0, -1.2, 0], [0.29, 0, -1.14]]}, {"site": "O2", "mean": -1.98, "tensor": [[-1.05, 0, -0.07], [0, -3.97, 0], [-0.02, 0, -0.91]]}, {"site": "O3", "mean": -1.35, "tensor": [[-1.42, 0, -0.39], [0, -1.15, 0], [-0.53, 0, -1.5]]}, {"site": "O4", "mean": -1.66, "tensor": [[-1.46, -0.59, 0.79], [-0.51, -1.26, 0.63], [0.76, 0.68, -2.26]]}, {"site": "O5", "mean": -1.7, "tensor": [[-1.06, -0.2, -0.17], [-0.36, -2.36, -1.12], [-0.26, -1.04, -1.69]]}, {"site": "O6", "mean": -1.66, "tensor": [[-2.6, -0.67, -0.06], [-1.15, -1.68, -0.08], [-0.19, -0.09, -0.72]]}, {"site": "O7", "mean": -1.38, "tensor": [[-1.27, 0.07, 0.25], [0.26, -1.27, -0.18], [0.39, -0.21, -1.61]]}, {"site": "O8", "mean": -1.69, "tensor": [[-1.43, -0.49, -1.07], [-0.22, -1.24, -0.4], [-0.74, -0.37, -2.39]]}, {"site": "O9", "mean": -1.52, "tensor": [[-1.86, -0.59, 0.09], [-0.42, -1.53, 0.16], [0.17, 0.17, -1.17]]}], "infrared_active_frequencies_cm-1": [29, 57, 58, 93, 100, 119, 121, 142, 151, 156, 170, 173, 182, 183, 193, 194, 198, 212, 218, 226, 229, 245, 268, 277, 294, 300, 307, 314, 342, 344, 363, 364, 369, 380, 415, 431, 435, 440, 478, 480, 497, 517, 520, 538, 547, 571, 592, 600, 625, 685, 693, 706, 749, 786, 908, 986, 997, 1034, 1067, 1075, 1083, 1112, 1127, 1146, 1186, 1195, 1250, 1259, 1306], "permittivity_that_each_adds": [0.03, 0.04, 0.27, 0.0, 0.05, 0.0, 0.05, 0.31, 0.0, 0.0, 0.02, 0.11, 0.07, 0.0, 0.02, 0.0, 0.06, 0.2, 0.04, 0.11, 0.03, 0.0, 0.01, 0.02, 0.04, 0.0, 0.18, 0.03, 0.02, 0.08, 0.0, 0.01, 0.12, 0.02, 0.01, 0.01, 0.04, 0.0, 0.15, 0.0, 0.16, 0.02, 0.06, 0.04, 0.07, 0.02, 0.02, 0.03, 0.0, 0.01, 0.0, 0.02, 0.02, 0.01, 0.02, 0.19, 0.12, 0.01, 0.07, 0.03, 0.01, 0.01, 0.01, 0.0, 0.0, 0.06, 0.0, 0.03, 0.02], "other_optical_frequencies_cm-1": [67, 77, 96, 98, 111, 119, 130, 139, 140, 148, 151, 156, 184, 188, 190, 196, 198, 212, 221, 226, 239, 250, 263, 276, 313, 325, 328, 349, 367, 368, 377, 404, 414, 428, 453, 465, 470, 496, 499, 503, 535, 539, 565, 568, 586, 599, 691, 691, 704, 759, 787, 910, 988, 998, 1047, 1066, 1079, 1116, 1137, 1161, 1164, 1191, 1195, 1277, 1279, 1306], "highest_polar_longitudinal_frequency_cm-1": 1342}, "ground_state": {"method": "r²SCAN+U", "program": "dft", "energy_above_hull_meV_per_atom": 0, "magnetic_order": "antiferromagnetic"}, "notes_on_the_results": {"notes": ["Of the 3.20 that the ions add to the mean permittivity, 0.31 comes from the vibration at 142 cm⁻¹ (kinetic energy 62% Na and 26% O) and 0.27 from that at 58 cm⁻¹ (52% O, 27% Na and 17% P). The polar vibrations' mean frequency, weighted by what each adds and taken over inverse squares, is 156 cm⁻¹. That leaves out those under 58 cm⁻¹, which together add only 0.07.", "The lowest optical vibration's kinetic energy is 57% O, 20% P and 16% Mn, and the highest one's 53% O and 47% P.", "The structure's symmetry forbids piezoelectricity.", "For comparison, the crystal was relaxed again and calculated wholly in PBEsol, with a U of 3.9 eV on Mn. Its volume there is 1.8% larger. Its gap on the k-mesh is then 1.65 eV. That gives a mean electronic permittivity of 2.71 and a static one of 6.15, with the lowest vibration at 30 cm⁻¹. That relaxation, and any run in PBEsol with phonons or Berry phases, count in this record's times, but not in its values."]}, "run_times": {"this_property": ["r²SCAN+U finite-difference Γ-point phonons with their ground state (92 atoms, 12 k-points, spin-polarised): 87 min on 16 vCPUs (Intel Xeon).", "r²SCAN+U single point with Berry-phase polarisation, 74 runs (92 atoms, 36 k-points, spin-polarised): 56 s to 8.9 min each on 16 vCPUs, summing to 5.4 h.", "HSE06 single point (92 atoms, 4 k-points, spin-polarised): 2.2 h on 16 vCPUs (Intel Xeon).", "HSE06 DFPT permittivity and Born charges with their ground state (92 atoms, 4 k-points, further k-points of its own for the field's response, spin-polarised): 39 min on 32 vCPUs (Intel Xeon).", "PBEsol+U single point, 3 runs (92 atoms, spin-polarised): from 21 s (8 k-points) to 1.8 min (40 k-points) on 16 vCPUs (Intel Xeon), summing to 2.8 min.", "PBEsol+U search for the lowest filling of the orbitals (92 atoms, 4 k-points, spin-polarised, light settings): 28 s on 16 vCPUs (Intel Xeon).", "PBEsol+U relaxation (92 atoms, 8 k-points, spin-polarised, 11 steps): 85 s on 16 vCPUs (Intel Xeon).", "PBEsol+U single point with band energies, 2 runs (92 atoms, 40 k-points, spin-polarised): 2.6 min (bands at 36 k-points) and 2.7 min (bands at 41 k-points) on 16 vCPUs (Intel Xeon).", "PBEsol+U DFPT Γ-point phonons, permittivity and Born charges with their ground state (92 atoms, 12 k-points, further k-points of its own for the field's response, spin-polarised): 98 min on 16 vCPUs (Intel Xeon).", "Together these used 194 vCPU-hours."]}}